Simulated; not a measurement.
{"formula": "Fr2NaMoBr6", "space_group": "Fm-3m", "property": "Bader charges", "method": {"name": "r²SCAN+U+rVV10 (U = 2.7 eV on Mo), with Bader's analysis of the density", "program": "our DFT code", "known_error": "In our tests on over 100 crystals, our DFT code's and VASP's mean charges of an element differed by 0.01 e in the median, and by about 0.3 e at most, in perchlorates, where our DFT code's match a calculation with all the electrons."}, "notes": ["A Bader charge is not an oxidation state: in a salt it's usually smaller, and in an alloy it also counts how the atoms share the space.", "Our own script averages the atoms' charges, and gives any maximum of the density on a bond between two like atoms of a non-metal or metalloid to those atoms.", "The values leave out spin–orbit coupling.", "The remaining notes are on the crystal's structure and ground state.", "Nearly all the compounds of Fr from which the hull is built are copies of like elements' compounds, so a missing competing phase is likelier than usual.", "r²SCAN+U+rVV10 can choose the wrong magnetic order, or give one to a crystal that really has none."], "caution": "The crystal's structure or ground state is in some doubt; see the notes after the results.", "values": {"mean_charges_e": {"Fr": 0.86, "Na": 0.88, "Mo": 1.57, "Br": -0.7}, "mean_basin_volumes_Å3": {"Fr": 42.0, "Na": 9.2, "Mo": 15.2, "Br": 37.3}}, "structure": {"cell": {"a": 10.996}, "sites": [["Fr", "8c", 0.25, 0.25, 0.25], ["Na", "4a", 0, 0, 0], ["Mo", "4b", 0.5, 0.5, 0.5], ["Br", "24e", 0.2615, 0, 0]], "relaxed_in": "r²SCAN+U+rVV10 (U = 2.7 eV on Mo)", "starting_structure": "a guess, made by putting other elements into another crystal's structure, with its cell estimated from like compounds, by learned potentials and a fit to DFT's volumes"}, "ground_state": {"method": "r²SCAN+U+rVV10", "program": "our DFT code", "energy_above_hull_meV_per_atom": 0, "magnetic_order": "antiferromagnetic"}, "notes_on_the_results": {"notes": ["The remaining notes are on the crystal's structure and ground state.", "The gap in r²SCAN+U+rVV10 may be too narrow, but a U on Mo or W can also open a gap in a crystal that is really a metal."]}, "run_times": {"this_property": ["Our DFT code, r²SCAN+U+rVV10 single point with Bader charges (20 atoms, 64 k-points, spin-polarised): 40 s on 16 vCPUs (Intel Xeon)."]}}